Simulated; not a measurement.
{"formula": "Zn3WN4", "space_group": "Pmn2_1", "property": "point defect", "of": {"defect": "interstitial N"}, "method": {"name": "r²SCAN supercell at one k-point, searched from several starting structures in PBEsol, relaxed in VASP, given its energies by single points in our DFT code, corrected for its size, and set against HSE06's band edges", "program": "VASP 6.6.1 for the supercells' structures, with our DFT code for their energies, our DFT code for the band edges and the permittivity, and pydefect 0.10.1 for the correction", "known_error": "This sort of defect wasn't checked systematically, but donors' levels deeper than 0.1 eV were 0.4 eV from measured ones on average, and anion vacancies' 0.6 eV; formation energies were 0.5 eV off for Schottky and Frenkel pairs, nearly all in halides, and a like calculation of neutral oxygen vacancies was 0.8 eV off. All those tests but the oxygen vacancies' had VASP's energies for the supercells, and not our DFT code's. The cells weren't relaxed again in our DFT code, which would usually change the energies only slightly. A capture's relaxation and emission peak are more sensitive to that."}, "notes": ["Charges from +3 to −3 were calculated, in a supercell of 64 atoms whose images lie 10.1 Å apart. There, at one mean-value k-point, away from Γ, VASP relaxed 24 defect structures with PBEsol, and then, with r²SCAN, the best at each charge that the defect held. A relaxation stops, often at its first step in the second functional, once it is predicted to gain under 4 meV more in the first or 8 meV in the second, and that gain is counted. One that runs out of steps may have up to 50 meV left. The size correction (after Kumagai and Oba) uses a static permittivity of 11.4 to 13.6 by axis.", "The remaining notes are on the crystal's structure and ground state.", "The gap in r²SCAN is typically 20 to 30% too narrow, by our tests."], "values": {"host_band_gap_eV": 3.84, "stable_charges": [3, 2, 1, 0, -1, -3], "further_charges_may_be_stable": true, "transition_levels": [{"charges": "+3/+2", "above_valence_band_eV": 0.34, "below_conduction_band_eV": 3.51}, {"charges": "+2/+1", "above_valence_band_eV": 0.62, "below_conduction_band_eV": 3.23}, {"charges": "+1/0", "above_valence_band_eV": 1.46, "below_conduction_band_eV": 2.38}, {"charges": "0/-1", "above_valence_band_eV": 2.53, "below_conduction_band_eV": 1.31}, {"charges": "-1/-3", "above_valence_band_eV": 3.76, "below_conduction_band_eV": 0.08}], "formation_energy_with_fermi_level_at_valence_band_top_eV": {"+3": 1.51, "+2": 1.85, "+1": 2.47, "0": 3.93, "-1": 6.46, "-2": 11.19, "-3": 13.99}, "formation_energy_with_fermi_level_in_mid_gap_eV": 3.93, "growth_for_these_energies": {"chemical_potentials_from_elements_at_0_K_eV": {"N": -0.78}, "in_equilibrium_with": ["elemental Zn", "solid W₂N₃ from the Materials Project"]}, "unpaired_electrons": {"+3": 0, "+2": 1, "+1": 0, "0": 1, "-1": 0, "-3": 0}}, "structure": {"cell": {"a": 6.514, "b": 5.634, "c": 5.309}, "sites": [["Zn", "2a", 0, 0.1676, 0], ["Zn", "4b", 0.2487, 0.3324, 0.4993], ["W", "2a", 0, 0.83, 0.5], ["N", "2a", 0, 0.1433, 0.6163], ["N", "2a", 0, 0.8292, 0.1498], ["N", "4b", 0.2366, 0.6735, 0.6159]], "relaxed_in": "r²SCAN", "starting_structure": "a calculated one from the Materials Project"}, "ground_state": {"method": "r²SCAN", "program": "our DFT code", "energy_above_hull_meV_per_atom": 0, "magnetic_order": "none"}, "notes_on_the_results": {"notes": ["Aligned by the mean electrostatic potential, HSE06's valence-band top lies 0.57 eV below r²SCAN's, and its conduction-band bottom 0.25 eV above r²SCAN's, whose gap is 3.02 eV with the supercell's settings. These values leave out spin–orbit coupling, which hardly changes the ground state's gap. Unless it is said below, a deep level stays put while those edges move, so its depth changes by that edge's shift.", "The formation energies and levels are from single points in our DFT code with r²SCAN, at the same k-point, on the structures that VASP relaxed: the perfect cell's and the defect's at charges of +3, +2, +1, 0, −1, −2 and −3, and also as the trapped hole distorts it. The elements' energies are our DFT code's too, as the chemical potentials are. The structures, the spins, the orbitals that decide which states count and the relaxation that follows a capture are VASP's. So are r²SCAN's own gap and band edges above.", "The level (−1/−3) takes more than one electron at once (negative U), and there the charge −2 lies 0.97 eV higher.", "At a charge of −3, it has 1 W at 1.89 Å and 3 Zn at 2.00 to 2.04 Å. At a charge of −1, it has 1 N at 1.44 Å. At a charge of 0, with one unpaired electron and 69% of the atoms' spin on two N, it has 1 N at 1.37 Å. At a charge of +1, it has 1 N at 1.26 Å, and one N atom has moved 0.8 Å away from it. At a charge of +2, with one unpaired electron and 63% of the atoms' spin on three N, it has 1 N at 1.21 Å.", "By these energies the crystal can't form from N₂ at 1000 K and 1 bar (−1.03 eV for N), so the growth that needs the least of that gas is taken, whether or not it is the best. From its element at 0 K, whatever else that would form, it costs 0.78 eV less.", "That near the conduction-band bottom, and at so high a charge, (−1/−3) may not lie in the gap at all, given the error of the correction for the cell's size. The search stops at a charge of +3, though the defect has more electrons to lose. So a level may be missing, and the formation energy too high where the Fermi level is low.", "The size correction reaches 1.6 eV, so the energy at a charge of +3 is less sure. The level (+3/+2) lies inside r²SCAN's own valence band, and would leave the gap if it moved with that edge to HSE06's. The level (−1/−3) lies inside r²SCAN's own conduction band, and would leave the gap if it moved with that edge to HSE06's. Its structure at a charge of +3 isn't described here, and may differ by bonds that are broken or made. Each charge's spin was chosen at a k-point that splits degenerate levels, and in PBEsol unless another came close there, so a higher one may be the true one. Only its likeliest places were calculated, so a lower one may have been missed. Only the nearest neighbours are listed, so longer bonds may be left out. HSE06 often makes so wide a gap too narrow, by a few tenths of an eV or, in the widest, by over 2 eV, so levels may lie further from one edge or both than is given, and one just inside the true gap may be missed. The edges' error also passes into the formation energies of charged states, and of those with a shallow or localised carrier.", "At some charges this defect may be lower with a carrier that traps itself beside it, since such a trap wasn't sought at every charge. So the values that this is likeliest to change aren't given, and the others are for the structures that were found."]}, "run_times": {"this_property": ["Our DFT code, r²SCAN single point, 10 runs: from 11 s (16 atoms, 48 k-points) to 52 s (64 atoms, 1 k-point) on 4 vCPUs, summing to 4.8 min.", "Our DFT code, HSE06 single point with band energies (16 atoms, 54 k-points, bands at 6 k-points): 1.8 min on 16 vCPUs (AMD EPYC).", "Our DFT code, r²SCAN single point with band energies, 2 runs (16 atoms, 108 k-points): 21 s (bands at 4 k-points) and 26 s (bands at 14 k-points) on 4 vCPUs.", "Our DFT code, r²SCAN DFPT Γ-point phonons, permittivity and Born charges with their ground state (16 atoms, 48 k-points, further k-points of its own for the field's response): 45 s on 16 vCPUs (AMD EPYC).", "pydefect, finite-size charge corrections, 37 runs: 2 to 3 s each on 4 vCPUs, summing to 93 s.", "Its runs, timed or not, include those on the perfect crystal, and any on an element, but not those behind its hull of competing phases."]}}